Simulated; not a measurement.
{"formula": "TiTaCrRh", "space_group": "P4mm", "property": "relaxed structure and formation energy", "method": {"name": "r²SCAN", "program": "dft", "known_error": "On alloys and other crystals with few anions or none in our tests, it missed measured formation enthalpies by 0.05 eV per atom and volumes by 1.5% on average. Its competing phases and elements may have used any of our builds. Put on one zero, their energies agreed within 0.13 meV per atom in nine of ten, but about one magnetic run in fifty ended in another state."}, "notes": ["A learned potential took the relaxation's first steps, and DFT finished it. No distortion of lower symmetry was looked for, except any that an order of spins or orbitals brings, so the crystal may be unstable against one.", "The values with spin–orbit coupling rest on a further run, with no atom moved. All the others leave it out.", "The hull is built from a list of measured and predicted phases of these elements, in the same method. Most of those were relaxed by a learned potential and then loosely by DFT, which in a few left the potential's cell as it was.", "In our tests the cohesive energies of 22 transition metals missed by 0.4 eV per atom on average, and a compound carries its elements' errors in proportion.", "The states at the Fermi level are averaged over about 0.1 eV.", "Our list of phases has no other structure of this formula, so none was compared.", "r²SCAN puts the magnetic metals Cr, Fe and Co too low in energy beside many of their compounds, so one that has been made can seem unstable, most of all where that element is among its competing phases. In our tests, the formation energies of CoSb, Co₂P, Zr₂Co, HfCo₂, FeGe, FeSi and Cr₃Si lay about 0.1 to 0.2 eV per atom above measured ones, but those of Pt's alloys with Cr or Fe (CrPt₃, FePt, FePt₃ and Fe₃Pt) lay about as far below."], "values": {"formation_energy_eV_per_atom": -0.371, "energy_above_hull_meV_per_atom": 53, "cohesive_energy_eV_per_atom": 5.76, "band_gap_eV": 0.0, "states_at_fermi_level_per_eV_per_atom": 0.38, "unenhanced_sommerfeld_coefficient_mJ_per_K2_per_mol_of_atoms": 0.9, "density_g_per_cm3": 10.86, "volume_Å3_per_atom": 14.66, "magnetic_order": "none", "list_of_orders": [{"order": "parallel spins (0.3 μB on Cr)", "energy_meV_per_magnetic_atom": 0}, {"order": "no moments", "energy_meV_per_magnetic_atom": 0.2}], "formation_energy_with_spin_orbit_eV_per_atom": -0.375, "band_gap_with_spin_orbit_eV": 0.0, "states_at_fermi_level_with_spin_orbit_per_eV_per_atom": 0.37, "dimensions_of_bonding": 3, "is_polar": true, "nearest_neighbours_Å": {"Ta–Cr": 2.62, "Ti–Cr": 2.62, "Ti–Rh": 2.7}, "neighbours": {"Ti": "4 Cr at 2.62 Å, 4 Rh at 2.70 Å, 2 Ta at 2.92 and 3.28 Å and 4 Ti at 3.08 Å", "Ta": "4 Cr at 2.62 Å, 4 Rh at 2.75 Å, 2 Ti at 2.92 and 3.28 Å and 4 Ta at 3.08 Å", "Cr": "4 Ta at 2.62 Å, 4 Ti at 2.62 Å, 2 Rh at 3.07 and 3.13 Å and 4 Cr at 3.08 Å", "Rh": "4 Ti at 2.70 Å, 4 Ta at 2.75 Å, 2 Cr at 3.07 and 3.13 Å and 4 Rh at 3.08 Å"}, "lowest_mixture_of_other_formulas": [{"formula": "Ta3Rh", "space_group": "Pm-3n", "share_of_atoms": 0.333, "formation_energy_eV_per_atom": -0.364, "structure_is_by_analogy": true}, {"formula": "Ti2Rh", "space_group": "I4/mmm", "share_of_atoms": 0.25, "formation_energy_eV_per_atom": -0.667, "structure_is_from": "the Materials Project"}, {"formula": "Cr", "share_of_atoms": 0.25}, {"formula": "TiRh", "space_group": "Cmcm", "share_of_atoms": 0.167, "formation_energy_eV_per_atom": -0.814, "structure_is_by_analogy": true}], "energy_above_that_mixture_meV_per_atom": 53}, "structure": {"cell": {"a": 3.076, "c": 6.199}, "sites": [["Ti", "1a", 0, 0, 0], ["Ta", "1a", 0, 0, 0.4717], ["Cr", "1b", 0.5, 0.5, 0.2365], ["Rh", "1b", 0.5, 0.5, 0.7421]], "relaxed_in": "r²SCAN", "before_relaxation": {"source": "a calculated one from the Alexandria database", "space_group": "P4mm", "cell": {"a": 3.095, "c": 6.228}, "sites": [["Ti", "1a", 0, 0, 0], ["Ta", "1a", 0, 0, 0.4717], ["Cr", "1b", 0.5, 0.5, 0.2358], ["Rh", "1b", 0.5, 0.5, 0.7433]]}}, "notes_on_the_results": {"notes": ["The formation energy is relative to ω-Ti (lower in r²SCAN than its usual form), bcc Ta, antiferromagnetic bcc Cr and fcc Rh.", "This is the lowest state found from 12 collinear starts. The list's distances and energies, per Cr, are from rougher runs with fewer k-points, on the structure relaxed from parallel spins. With the two compared states relaxed and with the full k-points, this state lies 0.3 meV per Cr below parallel spins."]}, "run_times": {"relaxation_and_ground_state": ["The learned potential PET-OMat, first guess at the structure, which DFT may not use (4 atoms): 10 s on 4 vCPUs (Intel Xeon).", "r²SCAN single point, 10 runs: from 6 s (4 atoms, 512 k-points, light settings) to 32 s (8 atoms, 256 k-points, spin-polarised, light settings) on 4 vCPUs (AMD EPYC), summing to 2.9 min.", "r²SCAN single point (16 atoms, 128 k-points, spin-polarised, light settings): 37 s on 16 vCPUs (Intel Xeon).", "r²SCAN relaxation, 3 runs (4 atoms, spin-polarised): from 21 s (512 k-points, 8 steps) to 25 s (576 k-points, 7 steps) on 4 vCPUs (AMD EPYC), summing to 67 s.", "r²SCAN relaxation, 4 runs (4 atoms, 3,584 k-points): from 21 s (6 steps) to 43 s (spin-polarised, 6 steps) on 16 vCPUs, summing to 1.8 min.", "r²SCAN single point, 4 runs (spin-polarised, light settings): from 15 s (4 atoms, 486 k-points) to 2.0 min (8 atoms, 256 k-points) on 4 vCPUs (AMD EPYC), summing to 2.9 min.", "r²SCAN single point with band energies (4 atoms, 810 k-points, bands at 325 k-points): 10 s on 4 vCPUs (AMD EPYC).", "r²SCAN single point with density of states (4 atoms, 2,744 k-points): 13 s on 4 vCPUs (AMD EPYC).", "r²SCAN+SOC single point with density of states (4 atoms, 2,744 k-points): 13 s on 16 vCPUs (AMD EPYC).", "Together these used 73 vCPU-minutes."]}}